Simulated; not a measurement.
{"formula": "K9Eu3Si12O32F2", "space_group": "P-1", "property": "Mössbauer parameters", "of": {"nucleus": "151Eu"}, "method": {"name": "r²SCAN", "program": "dft", "known_error": "In our tests its isomer shifts missed 26 measured ones by 1.3 mm/s on average, of a range of 14."}, "notes": ["The parameters are for atoms at rest. Velocities are for the γ ray of 21.54 keV. The coupling is eQVzz, for the ground level's tabulated quadrupole moment Q of +903 mb (Stone, IAEA, INDC(NDS)-0833, 2021). A site's number counts its element's sites in the structure's order.", "The isomer shift is against EuF₃, from the density at the nucleus by a straight line that is fitted to the measured shifts of 26 sites. It spreads the shifts of Eu(II) about half as widely again as they are measured. For Eu(III) it has held only in oxides and a fluoride. Beside Cl and Br, r²SCAN left that ion partly divalent, and its shift 4 mm/s too low. We haven't compared this nucleus's calculated couplings with measured ones.", "Spin–orbit coupling is left out, which can move the gradients at and beside Eu. In our tests it moved some heavy elements' by next to nothing, and Bi's in Bi₂Se₃ by over half.", "The gradients are those of the magnetic state, whose order, uneven filling of the orbitals or slight distortion can give a site a gradient or an asymmetry that the structure's symmetry forbids.", "The remaining notes are on the crystal's structure and ground state.", "r²SCAN puts Eu's filled 4f levels too high, which narrows the gap of a compound of divalent Eu or closes it, and its volume can be 5% too small. It also binds trivalent Eu too weakly, by about 0.6 eV for each Eu atom beyond its usual error, in our test against measurement.", "Beside the open 4f shell of trivalent Ce, Eu or Yb, the gap in r²SCAN usually opens at the 4f levels, and was 4 to 8 times too narrow in our tests on five oxides.", "r²SCAN can choose the wrong magnetic order, or give one to a crystal that really has none."], "caution": "The crystal's structure or ground state is in some doubt; see the notes after the results.", "values": {"sites": {"Eu1": {"isomer_shift_mm_per_s": 2.3, "quadrupole_coupling_mm_per_s": null}, "Eu2": {"isomer_shift_mm_per_s": 2.1, "quadrupole_coupling_mm_per_s": null}}, "mean_isomer_shift_mm_per_s": 2.2}, "structure": {"cell": {"a": 6.902, "b": 11.407, "c": 11.489, "alpha": 87.64, "beta": 89.81, "gamma": 80.11}, "sites": [["K", "1a", 0, 0, 0], ["K", "2i", 0.2285, 0.3855, 0.9817], ["K", "2i", 0.3265, 0.1939, 0.2217], ["K", "2i", 0.3314, 0.1515, 0.7864], ["K", "2i", 0.485, 0.6702, 0.4883], ["Eu", "1f", 0.5, 0, 0.5], ["Eu", "2i", 0.0144, 0.5138, 0.6648], ["Si", "2i", 0.0507, 0.2316, 0.5113], ["Si", "2i", 0.1559, 0.9112, 0.3026], ["Si", "2i", 0.1644, 0.8623, 0.6907], ["Si", "2i", 0.1905, 0.6962, 0.1608], ["Si", "2i", 0.2197, 0.6653, 0.8832], ["Si", "2i", 0.4825, 0.4852, 0.2589], ["O", "2i", 0.0007, 0.6502, 0.2104], ["O", "2i", 0.011, 0.7912, 0.6255], ["O", "2i", 0.0255, 0.3742, 0.5174], ["O", "2i", 0.0455, 0.9933, 0.7254], ["O", "2i", 0.0459, 0.6014, 0.8434], ["O", "2i", 0.1172, 0.8173, 0.4069], ["O", "2i", 0.1895, 0.8375, 0.1822], ["O", "2i", 0.2144, 0.6848, 0.0214], ["O", "2i", 0.2189, 0.7958, 0.8186], ["O", "2i", 0.266, 0.1624, 0.5429], ["O", "2i", 0.311, 0.422, 0.3124], ["O", "2i", 0.3413, 0.5144, 0.6512], ["O", "2i", 0.3414, 0.9705, 0.3286], ["O", "2i", 0.3579, 0.8712, 0.6195], ["O", "2i", 0.3987, 0.6259, 0.2182], ["O", "2i", 0.437, 0.5827, 0.8618], ["F", "2i", 0.2448, 0.1586, 0.0044]], "relaxed_in": "r²SCAN", "starting_structure": "a measured one from the Crystallography Open Database"}, "ground_state": {"method": "r²SCAN", "program": "dft", "energy_above_hull_meV_per_atom": 0, "magnetic_order": "ferrimagnetic", "kind_of_order_is_decided_in_this_method": false}, "notes_on_the_results": {"notes": ["At Eu1 the calculation gives a quadrupole coupling eQVzz of +11.69 mm/s, from Vzz = +9.30 at 54° to its shortest bond (to O) and η = 0.66, with Vzz in 10²¹ V/m².", "At Eu2 the calculation gives a quadrupole coupling eQVzz of +16.30 mm/s, from Vzz = +13.0 along b and η = 0.74, with Vzz in 10²¹ V/m².", "No quadrupole coupling is given as a value, since the f shell isn't half full, and this calculation can't be relied on for which of its orbitals are filled.", "No hyperfine field is given, since in our tests at Eu and Gd its contact part was 3 to 8 times the whole measured field.", "The remaining notes are on the crystal's structure and ground state.", "Its Eu has a moment of about 6 μB, which marks it as trivalent, or nearly so. The real trivalent ion has no moment in its ground state, since its orbital moment, which is left out here, cancels its spin. r²SCAN also puts its one empty majority-spin 4f level at or just above the Fermi level, which closes any real gap or makes it far too narrow.", "The magnetic order is undecided, since the lowest states are too close to rank with confidence."]}, "run_times": {"this_property": ["r²SCAN single point with electric field gradients (58 atoms, 48 k-points, spin-polarised): 15 min on 16 vCPUs (AMD EPYC)."]}}